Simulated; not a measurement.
{"formula": "Ti2AuSi2", "space_group": "P4/mbm", "property": "optical response and colour of a metal", "method": {"name": "r²SCAN", "program": "dft", "known_error": "In our tests on 21 metals, its reflectance near 633 nm missed the measured one by 4 percentage points in the median, but by 19 to 28 in copper, TiN and AuAl₂, and in an earlier test by 38 in VN."}, "notes": ["The spectrum is that of independent particles, without local fields or spin–orbit coupling. The free electrons' damping isn't calculated, but taken as 0.1 eV. The transitions between bands are smeared by 0.1 eV, and their lifetimes, which would smooth peaks and dips, are left out.", "A reflectance is a flat surface's at normal incidence, and the colour is that of its mirror reflection in daylight. They and ε are means over polarisations. The film is free-standing and has that mean ε, and the sunlight is AM1.5G. The sphere is far smaller than the wavelength, and a value for a range is a mean over photon energy.", "r²SCAN puts the filled d bands of Au too high, so any transitions from them begin too low, in a true metal by some tenths of an eV.", "The lowest plasmon is taken as the first energy at which ε₁ rises through zero with an ε₂ under 2, or under 5 if that zero is sharp. The strongest peak of energy loss can lie far higher. Over 8 eV ε₁ often grazes zero, so the plasmon can be many eV wide, and another zero could have counted. Its energy hasn't been tested against measurement."], "values": {"unscreened_plasma_energy_of_free_electrons_eV": 2.73, "least_unscreened_plasma_energy_over_polarisations_eV": 2.49, "polarisation_of_plasmon_and_onset": "along c", "lowest_plasmon_eV": 17.92, "interband_onset_eV": null, "reflectance_percent": {"450 nm": 46, "550 nm": 48, "633 nm": 52, "650 nm": 51}, "permittivity_at_633_nm": {"ε1": 5.1, "ε2": 22}, "interband_ε2": {"0.5 eV": 41, "0.75 eV": 32, "1 eV": 28, "1.25 eV": 27, "1.5 eV": 24, "2 eV": 22, "3 eV": 12, "5 eV": 11}, "colour_CIELAB": {"L*": 75, "a*": 4, "b*": 3, "C*": 5}, "sunlight_absorbed_by_an_opaque_piece_percent": 48, "daylight_through_a_10_nm_film_percent": 26, "width_of_hyperbolic_range_eV": 0.0, "absorption_of_a_small_sphere_in_water_um2_per_um3": {"400 to 700 nm": 14, "700 to 1350 nm": 4.8}, "mean_interband_ε2_from_800_to_2500_nm": 30}, "structure": {"cell": {"a": 6.422, "c": 3.66}, "sites": [["Ti", "4g", 0.1714, 0.6714, 0], ["Au", "2b", 0, 0, 0.5], ["Si", "4h", 0.3736, 0.8736, 0.5]], "relaxed_in": "r²SCAN", "starting_structure": "a calculated one from the Alexandria database"}, "ground_state": {"method": "r²SCAN", "program": "dft", "energy_above_hull_meV_per_atom": 28, "magnetic_order": "none"}, "notes_on_the_results": {"notes": ["The free electrons' plasma energy is 2.73 eV (2.5 across c and 3.1 along c). The plasmon is given for light polarised along c, where the crystal conducts best. That polarisation's ε₁ first rises through zero at 0.87 eV, but with an ε₂ of 25 that is too damped to count as a plasmon. The lowest zero that is sharp, or has little loss, is the plasmon at 17.92 eV.", "Up to 8 eV, the mean ε₂ of the transitions between bands has a local peak of 14 at 4.4 eV. For light polarised along c, the ε₂ of the transitions between bands is already over 1 at 0.3 eV, the lowest energy that is looked at, so no onset is given. A clear window, in which it stays under 1 just above the plasmon, is looked for only where the plasmon lies under 5 eV.", "At 633 nm, depending on the polarisation, it reflects 53% across c and 49% along c, a contrast of 4 points.", "The absorption of a small sphere of it in water has no strong, clear peak between 0.5 and 5 eV, but rises to 41 μm² per μm³ by 5 eV. The sphere's plasmon needs ε₁ near −3.5 and a small ε₂.", "From 4.42 eV to 4.96 eV, ε₁ is negative for one polarisation and positive for another, and that is the widest of several such stretches. But to count as hyperbolic it has to be larger in size than ε₂ in both, and no such range is 0.05 eV wide. Within that stretch it comes nearest at 4.60 eV, where ε is 2.4 + 13i across c and −2.2 + 12i along c."]}, "run_times": {"this_property": ["r²SCAN single point with independent-particle optics (10 atoms, 384 k-points, 96-point k-mesh for the optics, 119 bands, k·p interpolation between the k-points): 48 s on 4 vCPUs (Intel Xeon)."]}}